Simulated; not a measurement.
{"formula": "RhAu4Zn5", "space_group": "P4/mmm", "property": "optical response and colour of a metal", "method": {"name": "r²SCAN", "program": "dft", "known_error": "In our tests on 21 metals, its reflectance near 633 nm missed the measured one by 4 percentage points in the median, but by 19 to 28 in copper, TiN and AuAl₂, and in an earlier test by 38 in VN."}, "notes": ["The spectrum is that of independent particles, without local fields or spin–orbit coupling. The free electrons' damping isn't calculated, but taken as 0.1 eV. The transitions between bands are smeared by 0.1 eV, and their lifetimes, which would smooth peaks and dips, are left out.", "A reflectance is a flat surface's at normal incidence, and the colour is that of its mirror reflection in daylight. They and ε are means over polarisations. The film is free-standing and has that mean ε, and the sunlight is AM1.5G. The sphere is far smaller than the wavelength, and a value for a range is a mean over photon energy.", "r²SCAN puts the filled d bands of Au too high, so any transitions from them begin too low, in a true metal by some tenths of an eV.", "The lowest plasmon is taken as the first energy at which ε₁ rises through zero with an ε₂ under 2, or under 5 if that zero is sharp."], "values": {"unscreened_plasma_energy_of_free_electrons_eV": 7.12, "least_unscreened_plasma_energy_over_polarisations_eV": 6.26, "polarisation_of_plasmon_and_onset": "across c", "lowest_plasmon_eV": null, "interband_onset_eV": null, "reflectance_percent": {"450 nm": 64, "550 nm": 67, "633 nm": 77, "650 nm": 79}, "permittivity_at_633_nm": {"ε1": -15, "ε2": 10}, "interband_ε2": {"0.5 eV": 122, "0.75 eV": 56, "1 eV": 38, "1.25 eV": 23, "1.5 eV": 17, "2 eV": 9.8, "3 eV": 7.7, "5 eV": 5.0}, "plasmonic_quality_−ε1/ε2_at_633_nm": 1.5, "colour_CIELAB": {"L*": 86, "a*": 4, "b*": 5, "C*": 6}, "sunlight_absorbed_by_an_opaque_piece_percent": 22, "daylight_through_a_10_nm_film_percent": 32, "width_of_hyperbolic_range_eV": 0.0, "absorption_of_a_small_sphere_in_water_um2_per_um3": {"400 to 700 nm": 21, "700 to 1350 nm": 2.0}, "mean_interband_ε2_from_800_to_2500_nm": 45}, "structure": {"cell": {"a": 3.062, "c": 16.144}, "sites": [["Rh", "1a", 0, 0, 0], ["Au", "2g", 0, 0, 0.1905], ["Au", "2g", 0, 0, 0.3975], ["Zn", "1d", 0.5, 0.5, 0.5], ["Zn", "2h", 0.5, 0.5, 0.0875], ["Zn", "2h", 0.5, 0.5, 0.2939]], "relaxed_in": "r²SCAN", "starting_structure": "a calculated one from the Alexandria database"}, "ground_state": {"method": "r²SCAN", "program": "dft", "energy_above_hull_meV_per_atom": 21, "magnetic_order": "none"}, "notes_on_the_results": {"notes": ["The free electrons' plasma energy is 7.12 eV (7.5 across c and 6.3 along c). The plasmon is given for light polarised across c, where the crystal conducts best. That polarisation's ε₁ first rises through zero at 7.42 eV, but with an ε₂ of 3.8 that is too damped to count as a plasmon. With such a loss a zero counts only if its width is under a fifth of its energy, and this one's width is more than that energy. That polarisation has no plasmon up to 23 eV.", "For light polarised across c, the ε₂ of the transitions between bands is already over 1 at 0.3 eV, the lowest energy that is looked at, so no onset is given.", "At 633 nm, depending on the polarisation, it reflects 78% across c and 76% along c, a contrast of 3 points by the unrounded values.", "The absorption of a small sphere of it in water has no strong, clear peak between 0.5 and 5 eV, but rises to 87 μm² per μm³ by 5 eV. The sphere's plasmon needs ε₁ near −3.5 and a small ε₂.", "From 6.55 eV to 7.41 eV, ε₁ is negative for one polarisation and positive for another, and that is the widest of several such stretches. But to count as hyperbolic it has to be larger in size than ε₂ in both, and no such range is 0.05 eV wide. Within that stretch it comes nearest at 6.64 eV, where ε is −0.13 + 4.2i across c and 0.18 + 3.7i along c."]}, "run_times": {"this_property": ["r²SCAN single point with independent-particle optics (10 atoms, 392 k-points, 131 bands, k·p interpolation between the k-points): 2.4 min on 4 vCPUs (AMD EPYC)."]}}